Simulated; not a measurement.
{"formula": "Ag7PS6", "space_group": "P2_13", "property": "point defect", "of": {"defect": "Cd on Ag's site", "site": ["Ag", "12b", 0.016, 0.3499, 0.3226]}, "method": {"name": "DD-RSH-CAM supercell at one k-point, with the atoms held where r²SCAN left them after a search in PBEsol, and corrected for its size", "program": "VASP 6.6.1, with our DFT code for the band gap and the permittivities, and pydefect 0.10.1 for the correction", "known_error": "Seventeen donors' levels were 0.19 eV from measured ones on average, but the six deeper than 0.1 eV were 0.4 off and the worst 1.7."}, "notes": ["Charges from +1 to −1 were calculated, in a supercell of 56 atoms whose images lie 10.4 Å apart. There, at one mean-value k-point, away from Γ, VASP relaxed 14 defect structures with PBEsol, and then, with r²SCAN, the best at each charge that the defect held. A relaxation stops, often at its first step in the second functional, once it is predicted to gain under 4 meV more in the first or 8 meV in the second, and that gain is counted. One that runs out of steps may have up to 50 meV left. The size correction (after Kumagai and Oba) uses a static permittivity of 15.8. Of three sites it is on the one that is lowest at a charge of +1, by 0.12 and 0.19 eV in PBEsol. Its other charges were started only there, and on another site its levels may differ.", "Only the nearest neighbours are listed, so longer bonds may be left out.", "A shallow level's depth isn't the hybrid's own, since the model takes its mass and permittivity from the study in r²SCAN.", "The remaining notes are on the crystal's structure and ground state.", "r²SCAN puts Cu's and Ag's filled d levels too high, so such a compound's gap is typically 0.6 to 1.1 eV too narrow, and can close."], "structure": {"cell": {"a": 10.433}, "sites": [["Ag", "4a", 0.0983, 0.0983, 0.0983], ["Ag", "12b", 0.016, 0.3499, 0.3226], ["Ag", "12b", 0.0265, 0.762, 0.7608], ["P", "4a", 0.4982, 0.4982, 0.4982], ["S", "4a", 0.2317, 0.2317, 0.2317], ["S", "4a", 0.6132, 0.6132, 0.6132], ["S", "4a", 0.9655, 0.9655, 0.9655], ["S", "12b", 0.1065, 0.6219, 0.1153]], "relaxed_in": "r²SCAN", "starting_structure": "a calculated one from the Materials Project"}, "values": {"host_band_gap_eV": 2.28, "stable_charges": [1, 0], "transition_levels": [{"charges": "+1/0", "above_valence_band_eV": 2.26, "below_conduction_band_eV": 0.01, "kind": "shallow donor"}]}, "ground_state": {"method": "r²SCAN", "program": "our DFT code", "energy_above_hull_meV_per_atom": 0, "magnetic_order": "none"}, "notes_on_the_results": {"notes": ["VASP then ran DD-RSH-CAM on three of the defect's structures and on the perfect cell, with the atoms held. Those are the states that were stable in r²SCAN or might become so, and the hybrid hasn't tested any other charge. The valence-band top is the perfect cell's highest level, moved by r²SCAN's step from its k-point to the true top, and the gap of 2.3 eV is DD-RSH-CAM's by our DFT code. DD-RSH-CAM's share of exact exchange falls from 100% at short range to 14% at long range, which is the inverse of the crystal's electronic permittivity, and is half way between at 0.4 Å.", "As the Fermi level rises through the gap, the defect's charge goes from +1 to 0. (+1/0) is shallow: no deeper state of its electron was found, and a hydrogen-like model with a calculated band mass of 0.24 free-electron masses binds it by roughly 0.013 eV. No negative state was found to be stable in the gap (though the crossing (+1/−1) lies only 0.01 eV inside the conduction band).", "Counting from the valence-band top, the study from r²SCAN's energies, in HSE06's gap of 2.0 eV, has (+1/−1) at 1.87 eV. That puts (+1/−1) 0.10 eV below HSE06's conduction-band bottom.", "At a charge of +1, it has 4 S at 2.48 to 2.72 Å, where Ag had 4 S at 2.53 to 2.78 Å and 3 Ag at 2.95 to 2.99 Å (of which 3 Ag are now 3.22 to 3.26 Å away)."]}, "run_times": {"this_property": ["Our DFT code, r²SCAN DFPT permittivity and Born charges with their ground state (56 atoms, 3×3×3 k-mesh, further k-points of its own for the field's response): 1.9 min on 16 vCPUs (AMD EPYC).", "Our DFT code, RPA@r²SCAN dielectric matrix at one q-point with its ground state (56 atoms, 1 k-point, 4,737 empty bands, 100 eV screening cutoff): 21 min on 16 vCPUs (AMD EPYC).", "Our DFT code, DD-RSH-CAM single point (56 atoms, 4 k-points): 2.9 min on 32 vCPUs (AMD EPYC).", "Our DFT code, DD-RSH-CAM's screened stand-in single point with band energies (56 atoms, 4 k-points, bands at 2 k-points): 5.6 min on 32 vCPUs (AMD EPYC).", "Our DFT code, r²SCAN single point (56 atoms, 3×3×3 k-mesh): 22 s on 16 vCPUs (AMD EPYC).", "Our DFT code, HSE06 single point with band energies (56 atoms, 4 k-points, bands at 2 k-points): 5.5 min on 32 vCPUs (AMD EPYC).", "Our DFT code, r²SCAN single point with band energies (56 atoms, 3×3×3 k-mesh, bands at 4 k-points): 27 s on 16 vCPUs (AMD EPYC).", "Our DFT code, r²SCAN DFPT Γ-point phonons, permittivity and Born charges with their ground state (56 atoms, 3×3×3 k-mesh, further k-points of its own for the field's response): 13 min on 16 vCPUs (AMD EPYC).", "Our DFT code, r²SCAN DFPT Γ-point phonons with their ground state (56 atoms, 5×5×5 k-mesh): 32 min on 16 vCPUs (AMD EPYC).", "pydefect, finite-size charge corrections, 15 runs: 2 to 3 s each on 4 vCPUs, summing to 33 s.", "Its runs, timed or not, include those on the perfect crystal, and the semilocal search for the defect's structures."]}}